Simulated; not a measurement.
{"formula": "Ca3Mg2In3", "space_group": "Immm", "property": "plasma frequency and Fermi velocity", "method": {"name": "r²SCAN", "program": "The DFT code and BoltzTraP2 26.3.1", "known_error": "In our tests on 28 metals, its plasma frequencies missed the measured ones by 13% in the median and were mostly too high, most of all in the magnets Fe and FeSn, at 1.7 and 2.6 times the measured."}, "notes": ["BoltzTraP2 interpolated the bands from 484 irreducible k-points. The sums over the Fermi surface are at 300 K, without spin–orbit coupling. The plasma frequency is Drude's, unscreened. All electrons are taken to have one mean free path λ, which isn't calculated. Correlations that make electrons heavier are left out."], "structure": {"cell": {"a": 4.733, "b": 4.954, "c": 18.018}, "sites": [["Ca", "2a", 0, 0, 0], ["Ca", "4j", 0.5, 0, 0.3719], ["Mg", "4i", 0, 0, 0.2462], ["In", "2c", 0.5, 0.5, 0], ["In", "4j", 0.5, 0, 0.1432]], "relaxed_in": "r²SCAN", "starting_structure": "a calculated one from the Alexandria database"}, "values": {"plasma_frequency_eV": 3.89, "rms_fermi_velocity_1e5_m_per_s": 6.51, "resistivity_times_mean_free_path_1e-16_ohm_m2": 23.4, "lowest_plasma_frequency_eV": 3.49, "highest_plasma_frequency_eV": 4.48, "resistivity_times_mean_free_path_along_best_axis_1e-16_ohm_m2": 18.9, "resistivity_times_mean_free_path_along_worst_axis_1e-16_ohm_m2": 30.6}, "ground_state": {"method": "r²SCAN", "program": "dft", "energy_above_hull_meV_per_atom": 71, "magnetic_order": "none"}, "notes_on_the_results": {"notes": ["The plasma frequency is 4.48 eV along b, 3.62 along a and 3.49 along c, with a root mean square of 3.89. On their own k-mesh, these sums have 0.36 states per eV and atom at the Fermi level.", "The resistivity times λ is 18.9 × 10⁻¹⁶ Ω m² along b, 23.3 along a and 30.6 along c, with a harmonic mean of 23.4."]}, "run_times": {"this_property": ["r²SCAN single point with band energies (8 atoms, 243 k-points, bands at 73 k-points): 19 s on 4 vCPUs (AMD EPYC).", "r²SCAN single point with band energies, 4 runs (8 atoms, 243 k-points): from 8 s (bands at 192 k-points) to 32 s (bands at 484 k-points) on 16 vCPUs, summing to 63 s.", "BoltzTraP2, band interpolation and Boltzmann transport, 3 runs (8 atoms, 5 bands): from 4 s (73 irreducible k-points) to 6 s (484 irreducible k-points) on 4 vCPUs (AMD EPYC), summing to 16 s.", "Together these used 19 vCPU-minutes."]}}